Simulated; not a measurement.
{"formula": "EuOs4Sb12", "space_group": "Im-3", "property": "sound speeds, the Debye temperature, and rough estimates of the thermal conductivity", "method": {"name": "Christoffel's equation for sound, starting from the crystal as relaxed in RPBE", "program": "dft", "run_in": "RPBE", "by_quantity": ["Debye temperature, longitudinal speed of sound, transverse speed of sound: RPBE, from the elastic constants"], "in_general": "The elastic constants, from strained cells in the ground state's own method, give the speeds and the Debye temperature. Cahill's model gives the conductivity of a glass, and Slack's formula a rough one for the crystal, with no scattering calculated and the anharmonicity guessed from Poisson's ratio. In our test on 51 measured crystals, with r²SCAN's elastic constants, Slack's was typically off by a factor of 2.6, either way. The ground state's own program gives the stresses. Our own scripts fit the elastic constants to them, and apply the published formulas."}, "values": {"longitudinal_sound_speed_of_a_polycrystal_in_km/s": 4.05, "shear_sound_speed_of_a_polycrystal_in_km/s": 2.22, "Debye_mean_of_the_sound_speeds_in_km/s": 2.45, "highest_sound_speed_in_any_direction_in_km/s": 4.37, "lowest_sound_speed_in_any_direction_in_km/s": 1.97, "acoustic_impedance_of_a_polycrystal_in_MRayl": 37.3, "Debye_temperature_from_the_elastic_constants_in_K": 249, "least_lattice_thermal_conductivity_at_300_K_by_Cahill's_model_in_W/(m_K)": 0.52, "lattice_thermal_conductivity_at_300_K_by_Slack's_formula_in_W/(m_K)": null}, "structure": {"cell": {"a": 9.493}, "sites": [["Eu", "2a", 0, 0, 0], ["Os", "8c", 0.25, 0.25, 0.25], ["Sb", "24g", 0, 0.1573, 0.34]], "relaxed_in": "RPBE", "starting_structure": "a calculated one from the Materials Project"}, "notes_on_the_results": {"notes": ["Sound, from the elastic constants by the DFT code's RPBE: in a polycrystal 4.05 km/s lengthwise and 2.22 in shear, from a bulk modulus of 90.6 GPa, a shear modulus of 45.3 GPa and a density of 9.22 g/cm³. Its acoustic impedance is 37.3 MRayl.", "The three waves' speeds in km/s are 4.37, 1.97 and 1.97 along a. Over all directions they range from 1.97 to 4.37.", "Debye temperature: 249 K, from a mean speed of 2.45 km/s, which is over the single crystal's directions and weights the slowest waves most.", "Cahill's model gives 0.52 W/(m K) at 300 K for the conductivity that its lattice would have as a glass, which is roughly the least that it could have.", "In RPBE it is a metal, whose electrons carry and scatter heat, so Slack's estimate is left out."]}, "run_times": {"this_calculation": ["RPBE relaxation in a fixed cell for the elastic constants, 3 runs (17 atoms, 9×9×9 k-mesh, spin-polarised): from 2.7 min (3 steps) to 14 min (5 steps) on 16 vCPUs (AMD EPYC), summing to 25 min."]}}